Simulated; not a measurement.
{"formula": "Bi2CrPaO6", "space_group": "P1", "property": "relaxed structure and formation energy", "method": {"name": "r²SCAN+U (U = 1 eV on Cr)", "program": "dft", "known_error": "On oxides and halides with a U in our tests, it missed measured formation enthalpies by 0.03 eV per atom and volumes by 1% on average."}, "notes": ["The values with spin–orbit coupling rest on a further run, with no atom moved and the spins started along c. All the others leave it out. With Pa to Cm we haven't tested the coupling's effect on the formation energy against measurement, and it can differ much between functionals and between programs.", "The hull is built from a list of measured and predicted phases of these elements, in the same method. Most of those were relaxed by a learned potential and then loosely by DFT, which in a few left the potential's cell as it was.", "The energies of the metals with a U, and of O₂, F₂ and Cl₂, each have a shift that is fitted to measured formation enthalpies.", "A label such as Bi1 counts that element's sites, in the structure's order.", "Our list of phases has no other structure of this formula, so none was compared.", "Few compounds of Pa have been made, so a missing competing phase is likelier than usual.", "Protactinium has no stable isotope, so this crystal is radioactive.", "Its gap is called direct or indirect in the zone of the magnetic cell, which is twice as large as the crystal's primitive cell and folds its bands.", "In our tests on oxides, the gap in r²SCAN with a U missed measured ones by 0.5 eV on average, and was about as often too wide as too narrow.", "With spin–orbit coupling a gap in r²SCAN+U is usually too narrow, so it needn't be nearer the real one than the gap without.", "r²SCAN+U can choose the wrong magnetic order, or give one to a crystal that really has none."], "caution": "Some of these results are doubtful; see the notes after them.", "structure": {"cell": {"a": 5.655, "b": 5.259, "c": 6.576, "alpha": 73.33, "beta": 63.93, "gamma": 84.19}, "sites": [["Bi", "1a", 0, 0, 0], ["Bi", "1a", 0.4276, 0.4519, 0.1996], ["Cr", "1a", 0.176, 0.5734, 0.6332], ["Pa", "1a", 0.6767, 0.0642, 0.6268], ["O", "1a", 0.3598, 0.8441, 0.664], ["O", "1a", 0.3388, 0.2925, 0.8045], ["O", "1a", 0.6387, 0.8152, 0.9818], ["O", "1a", 0.7678, 0.2632, 0.2346], ["O", "1a", 0.924, 0.2756, 0.7235], ["O", "1a", 0.9836, 0.8321, 0.479]], "relaxed_in": "r²SCAN+U (U = 1 eV on Cr)", "before_relaxation": {"source": "a calculated one from the Alexandria database", "space_group": "P1", "cell": {"a": 5.623, "b": 5.775, "c": 6.242, "alpha": 69.02, "beta": 66.47, "gamma": 86.09}, "sites": [["Bi", "1a", 0, 0, 0], ["Bi", "1a", 0.4773, 0.4853, 0.0223], ["Cr", "1a", 0.1658, 0.5841, 0.6093], ["Pa", "1a", 0.6829, 0.0806, 0.5948], ["O", "1a", 0.3415, 0.8133, 0.7109], ["O", "1a", 0.3622, 0.3008, 0.7664], ["O", "1a", 0.6367, 0.8506, 0.9864], ["O", "1a", 0.7547, 0.2596, 0.198], ["O", "1a", 0.9485, 0.2846, 0.653], ["O", "1a", 0.9664, 0.8531, 0.4545]]}}, "values": {"formation_energy_eV_per_atom": -2.184, "energy_above_hull_meV_per_atom": 290, "band_gap_eV": 1.51, "gap_is_direct": false, "least_direct_gap_eV": 1.53, "density_g_per_cm3": 7.87, "volume_Å3_per_atom": 16.82, "magnetic_order": "antiferromagnetic", "kind_of_order_is_decided_in_this_method": true, "net_moment_μB_per_formula_unit": 0.0, "formation_energy_with_spin_orbit_eV_per_atom": -2.134, "band_gap_with_spin_orbit_eV": 1.21, "dimensions_of_bonding": 3, "is_polar": true, "nearest_neighbours_Å": {"Cr–O": 1.95, "Pa–O": 2.05, "Bi–O": 2.13}, "neighbours": {"Bi1": "6 O (5 at 2.15 to 2.54 and 1 at 2.98 Å)", "Bi2": "2 O at 2.13 and 2.15 Å (93° apart) and 1 Cr at 2.80 Å [2 more O at 3.19 to 3.27 Å]", "Cr": "4 O (1 at 1.95, 2 at 1.99 and 1 at 2.00 Å) and 1 Bi at 2.80 Å [CrO₄ square, angles 83 to 95°]", "Pa": "6 O at 2.05 to 2.33 Å [PaO₆ octahedron, uneven bonds, angles 74 to 108°]", "O1": "1 Cr at 1.95 Å, 1 Pa at 2.12 Å and 1 Bi at 2.54 Å", "O2 and O5": "1 Cr at 1.99 to 2.00 Å, 1 Pa at 2.20 to 2.26 Å and 1 Bi at 2.15 to 2.23 Å", "O3": "2 Bi at 2.13 and 2.41 Å and 1 Pa at 2.25 Å", "O4": "2 Bi at 2.15 and 2.26 Å and 1 Pa at 2.33 Å", "O6": "1 Cr at 1.99 Å, 1 Pa at 2.05 Å and 1 Bi at 2.98 Å"}, "shortest_distances_of_other_pairs_Å": {"Bi–Pa": 3.51, "Cr–Pa": 3.63, "Bi–Bi": 3.79}, "lowest_mixture_of_other_formulas": [{"formula": "BiPaO4", "space_group": "R-3m", "share_of_atoms": 0.6, "formation_energy_eV_per_atom": -2.943, "structure_is_from": "our own calculations"}, {"formula": "Cr2O3", "space_group": "R-3c", "share_of_atoms": 0.25, "formation_energy_eV_per_atom": -2.375, "structure_is_from": "the Materials Project"}, {"formula": "Bi2O3", "space_group": "P2_1/c", "share_of_atoms": 0.083, "formation_energy_eV_per_atom": -1.373, "structure_is_from": "the Materials Project"}, {"formula": "Bi", "share_of_atoms": 0.067}], "energy_above_that_mixture_meV_per_atom": 290}, "notes_on_the_results": {"notes": ["DFT reaches this structure both by itself and after a learned potential has taken the relaxation's first steps. No distortion of lower symmetry was looked for, except any that an order of spins or orbitals brings, so the crystal may be unstable against one.", "The lowest orders that were compared lie within 1 meV per magnetic atom of each other, so in this method the crystal would order only below about 10 K, if at all, unless other pairs of spins couple more strongly.", "The crystal's relaxation moved far from the starting structure.", "Through its 6 O, Bi1 shares edges with 1 Cr and 3 Pa, and corners with 2 Bi (Bi–O–Bi 119 to 127°) and 2 Cr. Through its 2 O, Bi2 shares corners with 2 Bi (Bi–O–Bi 119 to 127°) and 2 Pa. Through its 4 O, Cr shares an edge with 1 Bi, and corners with 2 Bi and 4 Pa. Through its 6 O, Pa shares edges with 3 Bi, and corners with 2 Bi and 4 Cr.", "The formation energy is relative to rhombohedral Bi, Cr's fitted energy, tetragonal Pa and O₂'s fitted energy.", "Occupations of the d shells' natural orbitals, out of 1 for each spin, with U = 1 eV on Cr: Cr, majority 0.98, 0.97 × 2, 0.68, 0.28 and minority 0.23, 0.20, 0.08, 0.06 × 2."]}, "run_times": {"relaxation_and_ground_state": ["The learned potential PET-OMat, first guess at the structure, which DFT may not use (10 atoms): 8 s on 4 vCPUs (Intel Xeon).", "r²SCAN+U single point, 9 runs (10 atoms): from 41 s (60 k-points, spin-polarised, light settings) to 3.4 min (60 k-points, light settings) on 4 vCPUs (Intel Xeon), summing to 14 min.", "r²SCAN+U single point, 19 runs (spin-polarised): from 15 s (20 atoms, 32 k-points, light settings) to 2.4 min (20 atoms, 144 k-points) on 16 vCPUs, summing to 14 min.", "r²SCAN+U search for the lowest filling of the orbitals, 2 runs (10 atoms, 18 k-points, spin-polarised, light settings): 18 to 22 s each on 4 vCPUs (Intel Xeon).", "r²SCAN+U relaxation, 4 runs (10 atoms, spin-polarised): from 22 s (60 k-points, 2 steps) to 7.6 min (112 k-points, 21 steps) on 16 vCPUs (Intel Xeon), summing to 13 min.", "r²SCAN+U single point with band energies, 4 runs (20 atoms, spin-polarised): from 40 s (3×3×3 k-mesh, bands at 13 k-points) to 4.7 min (144 k-points, bands at 145 k-points) on 16 vCPUs (Intel Xeon), summing to 12 min.", "r²SCAN+U+SOC single point with band energies (20 atoms, 3×3×3 k-mesh, bands at 13 k-points): 3.7 min on 16 vCPUs (Intel Xeon).", "r²SCAN+U+SOC single point with band energies (20 atoms, 3×3×3 k-mesh, with a search for the band edges over many further k-points): 46 min on 32 vCPUs (Intel Xeon).", "Together these used 37 vCPU-hours."]}}